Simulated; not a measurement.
{"formula": "Cs2NaFeCl6", "space_group": "Fm-3m", "property": "the phonon spectrum, its stability, and the vibrational entropy and zero-point energy", "method": {"name": "harmonic phonons, starting from the crystal as relaxed in r²SCAN+U+rVV10 (U = 2.5 eV on Fe)", "program": "dft", "settings": {"functional": "r2SCAN+U"}, "run_in": "r²SCAN+U+rVV10", "as_run": ["Harmonic phonons with r²SCAN+U+rVV10, by frozen waves at 4 distinct wavevectors, interpolated by phonopy from a superlattice that is at least 14 Å across. With its moments it has less symmetry than is printed, which can split modes. The LO–TO splitting is from Born charges and ε∞ found by perturbation theory with PBEsol+U, on the crystal as relaxed in that."], "by_quantity": ["standard entropy: r²SCAN+U+rVV10, harmonic, at 298 K", "heat capacity: r²SCAN+U+rVV10, harmonic, at constant volume, at 298 K", "highest phonon at Γ without LO–TO splitting: r²SCAN+U+rVV10, harmonic"], "in_general": "Force constants come from frozen waves, after relaxing the crystal again if the functional is another, and the LO–TO splitting from Born charges. Anharmonicity is left out, so a structure that heat keeps stable can have imaginary modes. Soft modes depend strongly on the cell, and therefore on the functional. Nine in ten simple crystals' entropies lie within 6% of measured ones (76 tests; CRC Handbook; Robie and Hemingway, 1995). The DFT code gives the forces and Born charges. Our own scripts find the force constants and frequencies at the calculated wavevectors. phonopy interpolates between them, and the scripts sum over its modes."}, "values": {"has_no_imaginary_phonon_by_r²SCAN+U": true, "lowest_optical_phonon_at_Γ_(negative_if_imaginary)_by_r²SCAN+U_in_cm⁻¹": 56, "highest_phonon_at_Γ_without_the_LO_shift_by_r²SCAN+U_in_cm⁻¹": 297, "lowest_phonon_among_the_waves_that_double_the_cell_(negative_if_imaginary)_by_r²SCAN+U_in_cm⁻¹": 44, "most_imaginary_phonon_(negative_or_0_if_there_is_none)_by_r²SCAN+U_in_cm⁻¹": 0, "top_of_the_phonon_spectrum_by_r²SCAN+U_in_cm⁻¹": 307, "mean_phonon_frequency_by_r²SCAN+U_in_cm⁻¹": 138, "ratio_of_the_lowest_phonon_gap's_upper_edge_to_its_lower_(1_if_there_is_no_gap)_by_r²SCAN+U": 1.13, "zero-point_energy_by_r²SCAN+U_in_meV_per_atom": 25.6, "vibrational_entropy_at_298_K_by_r²SCAN+U_in_J/(K·mol_of_atoms)": 39.7, "harmonic_heat_capacity_at_298_K_by_r²SCAN+U_in_J/(K·mol_of_atoms)": 23.8}, "structure": {"cell": {"a": 10.265}, "sites": [["Cs", "8c", 0.25, 0.25, 0.25], ["Na", "4a", 0, 0, 0], ["Fe", "4b", 0.5, 0.5, 0.5], ["Cl", "24e", 0.2664, 0, 0]], "relaxed_in": "r²SCAN+U+rVV10 (U = 2.5 eV on Fe)", "starting_structure": "a measured one from the Crystallography Open Database"}, "notes_on_the_results": {"notes": ["Harmonic phonons with r²SCAN+U+rVV10, by frozen waves at 4 distinct wavevectors, interpolated by phonopy from a superlattice that is at least 14 Å across. With its moments it has less symmetry than is printed, which can split modes. The LO–TO splitting is from Born charges and ε∞ found by perturbation theory with PBEsol+U, on the crystal as relaxed in that.", "Stability: no mode is imaginary at the wavevectors that were calculated, and the interpolation finds none between them, though it can miss a weak instability to a uniform strain.", "At Γ the optical modes are at 56 (×3), 62, 62 (×2), 75 (×3), 114, 114 (×2), 138, 138 (×2), 162 (×2), 162, 189, 190, 201 (×2), 201, 265 (×2), 265 and 297 cm⁻¹. That is without the field of a longitudinal wave, with which the highest is 305 cm⁻¹. The whole spectrum's top is 307 cm⁻¹.", "On the zone's boundary, where a wave doubles the cell, the lowest mode at each point is 44 cm⁻¹ at L and 49 cm⁻¹ at X. The softest has 73% of its kinetic energy on Cs and 21% on Cl, and moves the atoms mostly across the wavevector. Cs moves furthest.", "Branches, with each element's share of their kinetic energy: 12 from 0 to 97 cm⁻¹ (49% Cs, 43% Cl); 3 from 109 to 121 cm⁻¹ (99% Cl); 11 from 138 to 232 cm⁻¹ (65% Cl, 25% Na); 4 from 250 to 307 cm⁻¹ (69% Cl, 29% Fe). The widest gap between them spans 18 cm⁻¹. The lowest gap runs from 97 to 109 cm⁻¹, and the frequency of its upper edge is 1.13 times that of its lower edge.", "The mean frequency is 138 cm⁻¹. By element it is 58 for Cs, 164 for Na, 189 for Fe and 152 for Cl. At 298 K the root-mean-square displacement along one axis is 0.143 Å for Cs, 0.132 Å for Na, 0.107 Å for Fe and 0.142 Å for Cl.", "The zero-point energy is 25.6 meV per atom, and the vibrational free energy, with it, is −42 meV per atom at 298 K, −196 at 600 K and −460 at 1000 K. At 298 K the entropy is 39.7 and the heat capacity at constant volume 23.8 J/(K·mol of atoms), which is 95% of 3R. These leave out anharmonicity, thermal expansion and the spins' part.", "Dispersion: every mode's frequency in cm⁻¹ along three lines from Γ, in the reciprocal axes of the conventional cell, up to the wave that doubles the primitive cell. A point with * is interpolated. At ζ = 0 the modes have the field of a long wave along that line. The moments make some equivalent directions unlike. Each line is only one of those, and its indices don't say how it lies beside the spins' layers.", "Along (ζ, 0, 0), ζ = 0: 0 (×3), 56 (×3), 62, 62 (×2), 75 (×2), 80, 114, 114 (×2), 138 (×2), 162 (×2), 162, 165, 189, 190, 201, 201, 201, 265, 265, 297, 304; ζ = 1/2*: 32, 32, 51, 56 (×3), 63, 68, 68, 78, 78, 96, 115, 116, 116, 141 (×2), 155, 159, 159, 164, 180, 190, 200 (×2), 216, 264, 264, 290, 298; ζ = 1: 49, 49, 53, 53, 55, 64, 68, 68, 69, 80, 86, 87, 117, 117, 118, 142, 142, 147, 155 (×2), 166, 191, 199, 199, 201, 232, 264 (×2), 268, 291.", "Along (ζ, ζ, 0), ζ = 0: as above; ζ = 1/2*: 41, 43, 53, 53, 58, 60, 72, 73, 73, 78, 85, 92, 113, 117, 120, 143, 151, 157, 159, 161, 162, 171, 180, 200, 205, 214, 250, 265, 296, 299; ζ = 1: 49 (×2), 53 (×2), 55, 64, 68 (×2), 69, 80, 86 (×2), 117 (×2), 118, 142 (×2), 147, 155 (×2), 167, 190, 199 (×2), 201, 232, 263 (×2), 268, 291.", "Along (ζ, ζ, ζ), ζ = 0: as above; ζ = 1/4*: 29 (×2), 48, 55 (×2), 58, 67, 68 (×2), 80 (×2), 83, 112, 117, 117, 142 (×2), 160, 160, 161, 167, 183, 183, 192, 207, 207, 258, 258, 299, 306; ζ = 1/2: 44, 44, 49 (×2), 58, 63, 72, 78, 78, 82 (×2), 94, 109, 120, 121, 152 (×2), 158, 159, 159, 169, 171, 172, 181, 214, 214, 250, 250, 301, 307."]}, "run_times": {"this_calculation": ["r²SCAN+U+rVV10 single point, 30 runs (spin-polarised): from 15 s (20 atoms, 64 k-points) to 2.3 min (40 atoms, 32 k-points) on 16 vCPUs, summing to 19 min.", "PBEsol+U single point, 2 runs (20 atoms, spin-polarised): 10 s (36 k-points) and 20 s (72 k-points) on 4 vCPUs (AMD EPYC).", "PBEsol+U relaxation (20 atoms, 36 k-points, spin-polarised, 5 steps): 11 s on 16 vCPUs (Intel Xeon).", "PBEsol+U single point with band energies, 2 runs (20 atoms, 72 k-points, spin-polarised): 11 s (bands at 29 k-points) and 30 s (bands at 34 k-points) on 16 vCPUs (AMD EPYC).", "PBEsol+U DFPT permittivity and Born charges with their ground state (20 atoms, 36 k-points, 144-point k-mesh for the field's response in a reduced basis, spin-polarised): 3.3 min on 16 vCPUs (Intel Xeon).", "phonopy, phonon spectrum and thermal properties from given force constants (10 atoms): 3 s on 4 vCPUs (AMD EPYC).", "phonopy, phonon dispersion from given force constants (10 atoms): 2 s on 4 vCPUs (AMD EPYC).", "Together these used 6.2 vCPU-hours."]}}